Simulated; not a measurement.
{"formula": "Sc2TiAl3", "space_group": "P6_3/mmc", "property": "altermagnetism and spin splitting", "method": {"name": "r²SCAN", "program": "dft", "known_error": "Its classing of a given order agreed with a second analysis for all 137 antiferromagnets in our tests, so it is as sure as the calculated order and structure."}, "caution": "The crystal's structure or ground state is in some doubt; see the notes after the results.", "values": {"is_altermagnet": false, "largest_spin_moment_within_a_sphere_μB": 0.47}, "structure": {"cell": {"a": 5.494, "c": 8.653}, "sites": [["Sc", "4f", "1/3", "2/3", 0.051], ["Ti", "2a", 0, 0, 0], ["Al", "6h", 0.8289, 0.6578, 0.25]], "relaxed_in": "r²SCAN", "starting_structure": "a calculated one from the Alexandria database"}, "ground_state": {"method": "r²SCAN", "program": "dft", "energy_above_hull_meV_per_atom": 42, "magnetic_order": "antiferromagnetic"}, "notes_on_the_results": {"notes": ["In the calculated order, spins are parallel out to 4.33 Å, and opposed in 2/3 of the Ti–Ti pairs at 5.49 Å and in 2/3 at 6.99 Å. The real crystal's pattern can be another.", "It isn't an altermagnet, since a translation takes one spin's atoms to the other's, which makes the two spins' bands the same at every k-point. None of the orders that were searched is one.", "The remaining notes are on the crystal's structure and ground state.", "DFT often gives a metal weak moments that the real one lacks, so this one's may not be real."]}}